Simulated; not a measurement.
{"formula": "ZnCN2", "space_group": "I-42d", "property": "spin–orbit splittings at the band edges", "method": {"name": "r²SCAN with spin–orbit coupling", "program": "dft", "known_error": "In our tests on 11 semiconductors with no atom heavier than tellurium, r²SCAN's split-off energies were typically 5% under the measured ones (in Carrier and Wei, arXiv:cond-mat/0403409), while its gaps are usually too narrow, and its spin splittings have had only one test against measurement (Sakano et al., arXiv:1205.3005)."}, "notes": ["The bands, and so the gap, were made self-consistent with spin–orbit coupling, with no atom moved.", "Coordinates of k are in the reciprocal axes of the conventional cell.", "The remaining notes are on the crystal's structure and ground state.", "The gap in r²SCAN is typically 20 to 30% too narrow, by our tests."], "caution": "The crystal's structure or ground state is in some doubt; see the notes after the results.", "values": {"r²SCAN_gap_without_the_coupling_eV": 3.86, "r²SCAN_gap_with_the_coupling_eV": 3.86, "valence_top_at": "near k = (0.06, 0, 0.39)", "conduction_bottom_at": "Γ", "valence_spin_splitting_meV": 2, "conduction_spin_splitting_meV": 0, "conduction_spin_splitting_coefficient_α_eV_Å": "under 0.05"}, "measured": ["Measured: band gap 4.32 eV (indirect gap)."], "structure": {"cell": {"a": 8.785, "c": 5.412}, "sites": [["Zn", "8d", 0.0464, 0.25, 0.125], ["C", "8d", 0.5686, 0.25, 0.125], ["N", "16e", 0.0724, 0.6913, 0.4201]], "relaxed_in": "r²SCAN", "starting_structure": "a measured one from the Crystallography Open Database"}, "ground_state": {"method": "r²SCAN", "program": "dft", "energy_above_hull_meV_per_atom": 0, "magnetic_order": "none"}, "notes_on_the_results": {"notes": ["Without the coupling, neither edge is a threefold level that lies clear of the other bands, so no split-off energy is given.", "Spins at the valence edge: the band's two branches lie 1.8 meV apart. The edge is a valley away from the k-points at which time reversal makes them meet, so it has no Rashba coefficient.", "Spins at the conduction edge: the band's two branches lie within 1 meV of each other. Near Γ they have no splitting that is linear in k, or one with a coefficient under 0.05 eV Å.", "The remaining notes are on the crystal's structure and ground state.", "Learned potentials relaxed some other structures of this formula and put them higher, and DFT didn't calculate them, so one may still be lower."]}, "run_times": {"this_property": ["r²SCAN+SOC single point with band energies (16 atoms, 45 k-points, with a search for the band edges): 2.7 min on 16 vCPUs (AMD EPYC)."]}}